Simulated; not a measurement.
{"formula": "Cu2NiSbS4", "space_group": "I-42m", "property": "plasma frequency and Fermi velocity", "method": {"name": "r²SCAN", "program": "The DFT code and BoltzTraP2 26.3.1", "known_error": "In our tests on 28 metals, its plasma frequencies missed the measured ones by 13% in the median and were mostly too high, most of all in the magnets Fe and FeSn, at 1.7 and 2.6 times the measured."}, "notes": ["BoltzTraP2 interpolated the bands from 779 irreducible k-points. The sums over the Fermi surface are at 300 K, without spin–orbit coupling, averaged over magnetic domains. The plasma frequency is Drude's, unscreened. All electrons are taken to have one mean free path λ, which isn't calculated. Correlations that make electrons heavier are left out.", "These are the figures of the magnetic order that is given, and can change much with that order.", "The remaining notes are on the crystal's structure and ground state.", "Without a U, r²SCAN can turn an insulating sulfide or selenide with moments into a metal, as r²SCAN did GaV₄S₈ in our tests, though most such metals had no gap in HSE06 either.", "r²SCAN can give a metal moments that are too large, or that the real one lacks, and can choose the wrong order."], "values": {"plasma_frequency_eV": 1.7, "rms_fermi_velocity_1e5_m_per_s": 2.7, "resistivity_times_mean_free_path_1e-16_ohm_m2": 49.2, "lowest_plasma_frequency_eV": 1.25, "highest_plasma_frequency_eV": 1.88, "resistivity_times_mean_free_path_along_best_axis_1e-16_ohm_m2": 40.9, "resistivity_times_mean_free_path_along_worst_axis_1e-16_ohm_m2": 83.2}, "structure": {"cell": {"a": 5.461, "c": 10.321}, "sites": [["Cu", "4d", 0, 0.5, 0.25], ["Ni", "2a", 0, 0, 0], ["Sb", "2b", 0, 0, 0.5], ["S", "8i", 0.2289, 0.2289, 0.1302]], "relaxed_in": "r²SCAN", "starting_structure": "a calculated one from the Alexandria database"}, "ground_state": {"method": "r²SCAN", "program": "dft", "energy_above_hull_meV_per_atom": 95, "magnetic_order": "antiferromagnetic"}, "notes_on_the_results": {"notes": ["The plasma frequency is 1.88 eV in the ab plane and 1.25 along c, with a root mean square of 1.70. On their own k-mesh, these sums have 0.29 states per eV and atom at the Fermi level.", "The resistivity times λ is 40.9 × 10⁻¹⁶ Ω m² in the ab plane and 83.2 along c, with a harmonic mean of 49.2."]}, "run_times": {"this_property": ["r²SCAN single point with band energies, 8 runs (16 atoms, 300 k-points, spin-polarised): from 61 s (bands at 50 k-points) to 3.9 min (bands at 298 k-points) on 16 vCPUs, summing to 19 min.", "BoltzTraP2, band interpolation and Boltzmann transport, 4 runs (16 atoms): from 3 s (10 bands, 50 irreducible k-points) to 5 s (12 bands, 779 irreducible k-points) on 4 vCPUs (AMD EPYC), summing to 15 s.", "Together these used 5.1 vCPU-hours."]}}